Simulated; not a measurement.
{"formula": "BaPt6B4", "space_group": "P-3m1", "property": "electric field gradients and quadrupole couplings", "method": {"name": "r²SCAN", "program": "dft", "known_error": "These runs use's own PAW data, which differ from the ground state's."}, "notes": ["The gradients are for atoms at rest. Vzz is the tensor's principal value of largest size. A coupling is the size of eQVzz/h, for the isotope's tabulated quadrupole moment Q (Stone, IAEA, INDC(NDS)-0833, 2021). A site's number counts its element's sites in the structure's order.", "Spin–orbit coupling is left out, which can move the gradients at and beside Pt. In our tests it moved some heavy elements' by next to nothing, and Bi's in Bi₂Se₃ by over half.", "We haven't compared a gradient at Pt with measurement, so the known error doesn't cover it."], "caution": "Some of these results are doubtful; see the notes after them.", "structure": {"cell": {"a": 6.221, "c": 5.257}, "sites": [["Ba", "1a", 0, 0, 0], ["Pt", "6i", 0.4815, 0.5185, 0.2515], ["B", "2d", "1/3", "2/3", 0.575], ["B", "2d", "1/3", "2/3", 0.923]], "relaxed_in": "r²SCAN", "starting_structure": "a calculated one from the Materials Project"}, "values": {"sites": {"Ba": {"Vzz_1e21_V_per_m2": 13.9, "asymmetry": 0.0, "isotope": "137Ba", "quadrupole_coupling_size_MHz": 79.2, "highest_NQR_line_MHz": 39.6}, "Pt": {"Vzz_1e21_V_per_m2": 27.3, "asymmetry": 0.28, "Vzz_axis": "at right angles to c"}, "B1": {"Vzz_1e21_V_per_m2": 0.11, "asymmetry": 0.0, "isotope": "11B", "quadrupole_coupling_size_MHz": 0.11, "highest_NQR_line_MHz": 0.055}, "B2": {"Vzz_1e21_V_per_m2": 0.21, "asymmetry": 0.0, "isotope": "11B", "quadrupole_coupling_size_MHz": 0.208, "highest_NQR_line_MHz": 0.104}}}, "ground_state": {"method": "r²SCAN", "program": "dft", "energy_above_hull_meV_per_atom": 4, "magnetic_order": "none"}, "notes_on_the_results": {"notes": ["By Löwdin's projections in the DFT code, Pt's d orbitals hold 8.85 electrons, and dxy + dx²−y² − (dxz + dyz)/2 − dz² is −0.46, with z along the axis of Vzz. These counts move charge from anions to cations, so they compare only between sites with like neighbours, and to about 0.03 electron. A positive imbalance makes Vzz more positive, but uneven p orbitals, which aren't counted, often outweigh it.", "The gradient at Pt is what is left of large parts that cancel.", "At Ba, B1 and B2, a coarser mesh of k-points may change the gradient by up to a quarter, or by 0.04 × 10²¹ V/m² where it is small."]}, "run_times": {"this_property": ["r²SCAN single point with electric field gradients (11 atoms, 1,200 k-points): 59 s on 4 vCPUs (Intel Xeon).", "r²SCAN single point with electric field gradients on a coarser k-mesh as a check (11 atoms, 640 k-points): 52 s on 4 vCPUs (Intel Xeon).", "r²SCAN single point (11 atoms, 640 k-points): 20 s on 4 vCPUs (AMD EPYC).", "Together these used 8.7 vCPU-minutes."]}}